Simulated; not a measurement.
{"formula": "La6PdIn3", "space_group": "P2_1/m", "property": "relaxed structure and formation energy", "method": {"name": "r²SCAN", "program": "dft", "known_error": "On alloys and other crystals with few anions or none in our tests, it missed measured formation enthalpies by 0.05 eV per atom and volumes by 1.5% on average. Its competing phases and elements may have used any of our builds. Put on one zero, their energies agreed within 0.13 meV per atom in nine of ten, but about one magnetic run in fifty ended in another state."}, "notes": ["The hull is built from a list of measured and predicted phases of these elements, in the same method. Most of those were relaxed by a learned potential and then loosely by DFT, which in a few left the potential's cell as it was.", "In our tests the cohesive energies of 22 transition metals missed by 0.4 eV per atom on average, and a compound carries its elements' errors in proportion.", "The states at the Fermi level are averaged over about 0.1 eV.", "A label such as La1 counts that element's sites, in the structure's order.", "The formation energy is relative to double hcp La, fcc Pd (ferromagnetic in r²SCAN, unlike the real metal; the moments lower that metal by about 10 meV per Pd atom) and tetragonal In.", "Our list of phases has no other structure of this formula, so none was compared."], "values": {"formation_energy_eV_per_atom": -0.537, "energy_above_hull_meV_per_atom": 69, "cohesive_energy_eV_per_atom": 4.03, "band_gap_eV": 0.0, "states_at_fermi_level_per_eV_per_atom": 0.82, "unenhanced_sommerfeld_coefficient_mJ_per_K2_per_mol_of_atoms": 1.94, "density_g_per_cm3": 6.97, "volume_Å3_per_atom": 30.59, "magnetic_order": "none", "dimensions_of_bonding": 3, "is_polar": false, "nearest_neighbours_Å": {"La–Pd": 3.01, "La–La": 3.19, "La–In": 3.28}, "neighbours": {"La1": "7 In at 3.32 to 3.64 Å and 4 La (2 at 3.50, 1 at 3.73 and 1 at 4.00 Å)", "La2": "3 Pd (2 at 3.20 and 1 at 3.62 Å), 4 In (1 at 3.28, 2 at 3.58 and 1 at 3.68 Å) and 6 La at 3.48 to 4.02 Å", "La3": "8 La at 3.19 to 4.02 Å and 3 In (2 at 3.34 and 1 at 3.49 Å)", "La4": "1 Pd at 3.01 Å, 6 La (3 at 3.19 to 3.35 and 3 at 3.81 to 4.00 Å) and 4 In (2 at 3.33, 1 at 3.34 and 1 at 3.73 Å)", "La5": "3 Pd (1 at 3.09 and 2 at 3.22 Å), 4 In (1 at 3.44, 2 at 3.60 and 1 at 4.26 Å) and 6 La at 3.48 to 3.95 Å", "La6": "1 Pd at 3.06 Å, 5 In at 3.28 to 3.48 Å and 4 La (2 at 3.67 and 2 at 3.74 Å)", "Pd": "8 La (7 at 3.01 to 3.22 and 1 at 3.62 Å)", "In1 and In3": "8 La at 3.28 to 3.68 Å and 2 In at 3.47 Å", "In2": "11 La (10 at 3.33 to 3.73 and 1 at 4.26 Å) and 1 In at 4.06 Å"}, "lowest_mixture_of_other_formulas": [{"formula": "La5In3", "space_group": "I4/mcm", "share_of_atoms": 0.8, "formation_energy_eV_per_atom": -0.547, "structure_is_by_analogy": true}, {"formula": "LaPd", "space_group": "Cmcm", "share_of_atoms": 0.2, "formation_energy_eV_per_atom": -0.844, "structure_is_from": "the Materials Project"}], "energy_above_that_mixture_meV_per_atom": 69}, "structure": {"cell": {"a": 9.931, "b": 5.336, "c": 12.028, "beta": 106.31}, "sites": [["La", "2e", 0.0265, 0.25, 0.4141], ["La", "2e", 0.2697, 0.25, 0.0111], ["La", "2e", 0.3784, 0.25, 0.3593], ["La", "2e", 0.4141, 0.25, 0.6317], ["La", "2e", 0.6264, 0.25, 0.1537], ["La", "2e", 0.8402, 0.25, 0.8237], ["Pd", "2e", 0.5622, 0.25, 0.8872], ["In", "2e", 0.1313, 0.25, 0.7298], ["In", "2e", 0.7303, 0.25, 0.5222], ["In", "2e", 0.9596, 0.25, 0.121]], "relaxed_in": "r²SCAN", "before_relaxation": {"source": "a calculated one from the Alexandria database", "space_group": "P2_1/m", "cell": {"a": 9.684, "b": 5.423, "c": 12.096, "beta": 106.53}, "sites": [["La", "2e", 0.0305, 0.25, 0.4135], ["La", "2e", 0.2808, 0.25, 0.006], ["La", "2e", 0.3752, 0.25, 0.3551], ["La", "2e", 0.411, 0.25, 0.6259], ["La", "2e", 0.6401, 0.25, 0.1689], ["La", "2e", 0.8292, 0.25, 0.8294], ["Pd", "2e", 0.5408, 0.25, 0.8889], ["In", "2e", 0.1205, 0.25, 0.725], ["In", "2e", 0.7327, 0.25, 0.5277], ["In", "2e", 0.969, 0.25, 0.1197]]}}, "notes_on_the_results": {"notes": ["DFT reaches this structure both by itself and after a learned potential has taken the relaxation's first steps. No distortion of lower symmetry was looked for, except any that an order of spins or orbitals brings, so the crystal may be unstable against one.", "No lower state came from starting with parallel or opposed spins."]}, "run_times": {"relaxation_and_ground_state": ["The learned potential PET-MAD, first guess at the structure, which DFT may not use (20 atoms): 12 s on 4 vCPUs (Intel Xeon).", "r²SCAN single point, 2 runs (20 atoms, 18 k-points, spin-polarised): 94 s each on 4 vCPUs (Intel Xeon).", "r²SCAN single point, 21 runs (20 atoms): from 14 s to 91 s (both of those: 60 k-points, spin-polarised, light settings) on 16 vCPUs, summing to 15 min.", "r²SCAN relaxation, 4 runs (20 atoms): from 27 s (30 k-points, 6 steps) to 2.2 min (72 k-points, 11 steps) on 16 vCPUs (Intel Xeon), summing to 5.5 min.", "r²SCAN single point with band energies (20 atoms, 80 k-points, bands at 119 k-points): 1.7 min on 16 vCPUs (Intel Xeon).", "Together these used 6.2 vCPU-hours."]}}